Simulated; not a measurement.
{"formula": "La2Si2O7", "space_group": "P-1", "property": "surface energy and band edges", "of": {"face": "(1 0 0)", "termination": "O, with Si at 0.40 Å, O at 0.59 Å, LaO at 0.78 Å, La at 1.13 Å, 6 O at 1.27 Å, LaSi at 1.75 Å, 2 Si at 2.22 Å and O at 2.70 Å beneath it as cut"}, "method": {"name": "r²SCAN on a slab, with HSE06 for the band edges that are marked so", "program": "dft", "known_error": "In our tests on ten faces, ionisation energies were on average 0.4 eV off in HSE06 and 0.8 in r²SCAN, and up to 1.1 and 1.7 too low (MgO), and seven faces' affinities 0.3 and 0.4 eV off on average, and up to 0.9 and 1.2; the surface energy is untested."}, "notes": ["The band edges are the crystal's own, and leave out the face's states in the gap.", "The cut parts a slightly buckled plane of atoms, and a face that ends in the whole plane can have very different values.", "The cut breaks 9.4 La–O (2.47 to 2.71 Å) and 2.3 Si–O (1.60 Å) bonds per nm², for the two new faces together.", "The slab is bare and stoichiometric. A learned potential (PET-OMat) chose its cut and starting positions, from which r²SCAN relaxed it, with its middle held. A reconstruction may have been missed.", "The remaining notes are on the crystal's structure and ground state.", "The gap in r²SCAN is typically 20 to 30% too narrow, by our tests."], "caution": "Some of these results are doubtful; see the notes after them.", "structure": {"cell": {"a": 6.821, "b": 6.875, "c": 12.517, "alpha": 82.84, "beta": 88.3, "gamma": 88.88}, "sites": [["La", "2i", 0.0809, 0.3337, 0.1558], ["La", "2i", 0.2377, 0.7152, 0.3518], ["La", "2i", 0.3226, 0.2631, 0.8615], ["La", "2i", 0.3693, 0.8672, 0.6394], ["Si", "2i", 0.1625, 0.8141, 0.0885], ["Si", "2i", 0.1634, 0.1942, 0.4118], ["Si", "2i", 0.2268, 0.3956, 0.6068], ["Si", "2i", 0.4301, 0.7844, 0.8962], ["O", "2i", 0.0037, 0.3266, 0.9517], ["O", "2i", 0.0183, 0.8663, 0.6546], ["O", "2i", 0.0608, 0.9815, 0.15], ["O", "2i", 0.0766, 0.4155, 0.7086], ["O", "2i", 0.0926, 0.2833, 0.5242], ["O", "2i", 0.2937, 0.6384, 0.8385], ["O", "2i", 0.2974, 0.3521, 0.3363], ["O", "2i", 0.2995, 0.9035, 0.9827], ["O", "2i", 0.3035, 0.5971, 0.5423], ["O", "2i", 0.3086, 0.6699, 0.1656], ["O", "2i", 0.3072, 0.0053, 0.447], ["O", "2i", 0.3804, 0.3151, 0.045], ["O", "2i", 0.4026, 0.2505, 0.6531], ["O", "2i", 0.4885, 0.9622, 0.804]], "relaxed_in": "r²SCAN", "starting_structure": "a measured one from the Crystallography Open Database", "slab": {"atoms": 132, "thickness_A": 20.4, "surface_cell": {"a": 6.88, "b": 12.52, "gamma": 82.8}}}, "values": {"surface_energy_J_per_m2": 0.77, "ionisation_energy_eV": 7.42, "electron_affinity_eV": 2.04, "ionisation_energy_hse06_eV": 8.21, "electron_affinity_hse06_eV": 1.37, "gap_at_face_eV": 4.68, "filled_surface_states_above_valence_top_eV": 0.5, "empty_surface_states_below_conduction_bottom_eV": 0.19, "tensile_surface_stress_averaged_over_directions_N_per_m": 1.4, "outer_atoms_move_out_from_slab_middle_A": {"O": 0.58}}, "ground_state": {"method": "r²SCAN", "program": "dft", "energy_above_hull_meV_per_atom": 0, "magnetic_order": "none"}, "notes_on_the_results": {"notes": ["Relaxing forms new Si–O bonds of 1.62 Å in place of severed ones.", "It moves O atoms by up to 1.6 Å, so the values are of a face that has rearranged, and may no longer end as it was cut."]}, "run_times": {"this_property": ["The learned potential PET-OMat, first guess at the structure, which DFT may not use (44 atoms): 15 s on 4 vCPUs (Intel Xeon).", "The learned potential PET-OMat, screening and relaxations of candidate slabs, 4 runs: from 4.0 min (at most 128 atoms, 1 face) to 20 min (at most 200 atoms, 9 faces) on 16 vCPUs (AMD EPYC), summing to 39 min.", "r²SCAN relaxation in a fixed cell, 8 runs (cell with vacuum): from 2.9 min (44 atoms, 9 k-points, 5 steps) to 15 min (132 atoms, 6 k-points, 11 steps) on 16 vCPUs, summing to 61 min.", "r²SCAN single point, 15 runs: from 8 s (44 atoms, 18 k-points) to 1.9 min (132 atoms, 6 k-points, cell with vacuum) on 16 vCPUs, summing to 12 min.", "r²SCAN single point (44 atoms, 4 k-points, cell with vacuum): 69 s on 4 vCPUs (Intel Xeon).", "r²SCAN single point with band energies, 6 runs: from 9 s (44 atoms, 18 k-points, bands at 1 k-point) to 13 min (132 atoms, 6 k-points, bands at 17 k-points, cell with vacuum) on 16 vCPUs, summing to 38 min.", "HSE06 single point with band energies (44 atoms, 12 k-points, bands at 4 k-points): 7.3 min on 16 vCPUs (AMD EPYC).", "HSE06 single point (88 atoms, 2 k-points, cell with vacuum): 15 min on 32 vCPUs (AMD EPYC).", "HSE06 single point, 3 runs (cell with vacuum): from 10 min (44 atoms, 4 k-points) to 61 min (88 atoms, 2 k-points) on 16 vCPUs (AMD EPYC), summing to 1.8 h.", "Together these used 79 vCPU-hours.", "These runs were for 4 cuts of its faces together."]}}